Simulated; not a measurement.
{"fragment": "SiH3SiH2SiH2", "formula": "Si3H7", "covered_by": "CH3*, 6 in the cell, or 3.8 a nm²", "face": "PtSi(011)", "about": "Part of a network of reactions for the thermal atomic layer deposition of PtSi on itself. The slab was cut from the crystal at rev-vdW-DF2's lattice (a = 5.657, b = 3.626, c = 5.967 Å), and is 8.2 Å thick, with its lowest 50% of atoms held and Si outermost. In rev-vdW-DF2 it had the lowest surface energy of 37 endings of 9 low-index faces that aren't polar, each in its smallest cell, at chemical potentials midway between those of the film's equilibria with its two neighbouring solids. In rev-vdW-DF2's tests of this slab with Cl, CO and an adatom, a finer k-mesh than the energies' moved an energy of adsorption by up to 0.02 eV (1.4%), and more held layers by 0.11 eV (9.7%), where the percentages are of those energies' mean size.", "method": "Plane-wave PAW DFT in our DFT code. rev-vdW-DF2 made the structures and vibrations, from starts that learned potentials proposed, and r²SCAN+rVV10, optB88-vdW and RPBE are single points on those structures. optB88-vdW is close kin to rev-vdW-DF2, so their agreement shows little. RPBE has no dispersion, so it binds large fragments too weakly, to the slab and to each other. A star marks what is adsorbed. Energies are electronic, with no zero-point energy unless they say so. PET-MAD ran with D3 dispersion. The slab is Pt48Si48, with its lowest 48 atoms held, in a cell of 1.58 nm² by 25 Å, with a dipole correction. Its k-mesh is 2×2 shifted for structures and 2×2 shifted for energies, which are extrapolated from a Gaussian smearing of 0.2 eV. Each energy had a search for lower electronic states. rev-vdW-DF2's also tested for a magnet, and the other methods have spin only where it found one. In a bond or a structure the slab's atoms are marked (s) and the layer's (l), and z is from the slab's highest atom under the layer alone. Atoms count as bonded within 1.22 times the sum of their covalent radii plus 0.1 Å, and hollows of different stacking aren't told apart. Wavenumbers are with the slab held still, so by the reduced mass the stretch of a bond to one of its atoms is too low, by up to about half where that atom is much the lighter. The layer is held still too, so the stretch of a heavy atom's bond to one of its light atoms can be several times too low. The layer's copies are spectators, and whatever the equation names is added to them. Every structure has that same count, which stay whole on the slab but are arranged anew, and its energy is taken against the layer alone, as its own search arranged it, which needn't be the lowest way. What is added can squeeze the spectators into the rest of a small cell, which can cost more than on a wide face at this coverage. Only a metal atom that is added, bare or in a complex, may bond to spectators, and not if one of its ligands is their like. Any other bond to one counts as another species, and so as another step. Whether such a layer would form, or last at a process's temperature, isn't tested here.", "the_layer_alone_in_rev-vdW-DF2": {"copies_by_their_bonds": {"C to 1 Si": 6}}, "known_errors": ["Against 9 binding energies of H, O and small molecules on Ru, Rh and Ir, derived from measurements, the mean absolute error was 0.33 eV (29% of the mean size) in rev-vdW-DF2, 0.49 (43%) in r²SCAN+rVV10, 0.33 (29%) in optB88-vdW and 0.29 (25%) in RPBE. In rev-vdW-DF2, all of them were too strong. RPBE's error is mostly that of NH₃ and two alkanes, which it binds too weakly or not at all. In rev-vdW-DF2, 7 differences between them of over 0.2 eV (0.61 on average) were 25% off, and 100% had the right sign. So rev-vdW-DF2 missed our pass mark (0.2 eV and 25%, with differences under 50% off and 85% right in sign). Trends between faces are barely tested. No measured case had a halogen, a precursor or a large ligand, or was on Mo or a compound.", "That check is of clean faces. Among spectators only two values were checked, water's binding among O on Ru and CO's barrier to burning among O on Rh (with 0.44 of a layer, against the measured 0.5), and the mean absolute error was 0.18 eV (20% of the mean size) in rev-vdW-DF2, 0.33 (37%) in r²SCAN+rVV10, 0.18 (21%) in optB88-vdW and 0.27 (30%) in RPBE. These are too few for a pass.", "A lower arrangement may exist. A fragment that is no step's reactant has seldom had such a start.", "Of 161 random states and tops on covered faces, a search twice as long from another seed found one lower by over 0.1 eV for 29 (18%), by 1.12 eV at most, and only a higher one for 25. It found one for 1 of the 2 that had none.", "In 14 random cases with no spin in the narrower cells, VASP's r²SCAN+rVV10 gave the saddles' heights over their two ends within 0.008 eV of this program's on average (1.0% of their mean size), and 0.04 eV at worst."], "search": "The learned potential PET-MAD relaxed 64 starts, and then 32 changes to the lowest. Some were set aside, as a spectator rose out of contact with the slab (4 starts); it broke up (3 starts). Another learned potential relaxed the lowest again. DFT relaxed 5 of the proposed structures.", "reaction": "3 SiH4(g) → SiH3SiH2SiH2* + 2.5 H2(g)", "its_energy_eV": {"covered": {"rev-vdW-DF2": -1.07, "r²SCAN+rVV10": -1.18, "optB88-vdW": -1.13, "RPBE": -0.12, "range": "1.06 eV, 121% of their mean size (0.11 eV without RPBE)", "signs": "agree"}, "clean": {"rev-vdW-DF2": -1.06, "r²SCAN+rVV10": -1.19, "optB88-vdW": -1.08, "RPBE": -0.27}}, "rise_from_the_clean_face_eV": {"rev-vdW-DF2": -0.02, "r²SCAN+rVV10": 0.02, "optB88-vdW": -0.05, "RPBE": 0.15, "range": "0.20 eV, of values near zero (0.07 eV without RPBE)", "signs": "differ, but only by RPBE's"}, "in_rev-vdW-DF2": {"bonded": "Si to 1 Si", "bonded_on_the_clean_face": "Si to 1 Si", "bonds_to_the_slab_Å": {"Si1–Si(s)": [2.35]}, "own_bonds_Å": {"Si1–H2": 1.5, "Si1–H3": 1.5, "Si1–Si4": 2.36, "Si4–H5": 1.5, "Si4–H6": 1.5, "Si4–Si7": 2.36, "Si7–H8": 1.5, "Si7–H9": 1.5, "Si7–H10": 1.49}, "bader_charge_e": 0.01, "bader_charges_e": {"Si1": 1.32, "Si4": 1.26, "Si7": 1.93}, "work_function_eV": {"the_layer_alone": 4.23, "with_it": 4.35}, "wavenumbers_cm-1": "34 44 66 81 91 129 149 262 341 371 390 445 480 492 599 621 654 715 844 874 890 896 914 2088 2097 2106 2111 2130 2136 2162", "to_the_nearest_spectators_Å": ["H3–H(l) 2.29", "H5–H(l) 2.64", "H10–H(l) 2.68"], "structure_Å": "Si1 0.00 0.00 2.19; H2 1.13 -0.99 2.23; H3 -1.10 -0.54 3.06; Si4 0.71 2.02 3.18; H5 1.98 2.50 2.55; H6 1.04 1.67 4.60; Si7 -0.94 3.71 3.23; H8 -0.38 5.04 2.83; H9 -1.44 3.83 4.63; H10 -2.10 3.39 2.35; Si(s) -0.74 0.21 -0.04; H(l) -3.10 -1.28 2.23; H(l) 4.47 1.82 2.02; H(l) -4.44 2.14 1.96"}, "run_times": ["a search for a fragment's layers with the learned potential PET-MAD (176 atoms): 6,573 s on 16 vCPUs (AMD EPYC).", "anneals by molecular dynamics, and relaxations with a learned potential, and not DFT (120 atoms): 118 s on one shared H100.", "relaxations with a learned potential, and not DFT, 2 runs (120 to 130 atoms): 1 s each on one shared H100.", "rev-vdW-DF2 relaxation of a slab in our DFT code, 9 runs (120 to 130 atoms): 216 to 971 s each on 16 vCPUs (AMD EPYC, Intel Xeon).", "rev-vdW-DF2 single point on a slab in our DFT code, with a search for lower electronic states, 3 runs (120 to 130 atoms): 105 to 474 s each on 16 vCPUs (AMD EPYC, Intel Xeon).", "a search for a fragment's poses with the learned potential PET-MAD (106 atoms): 234 s on 16 vCPUs (AMD EPYC).", "a search for a fragment's poses among spectators with the learned potential PET-MAD (130 atoms): 597 s on 16 vCPUs (AMD EPYC).", "r²SCAN+rVV10 single point on a slab in our DFT code, with a search for lower electronic states, 2 runs (120 to 130 atoms): 239 to 359 s each on 16 vCPUs (AMD EPYC, Intel Xeon).", "optB88-vdW single point on a slab in our DFT code, with a search for lower electronic states, 2 runs (120 to 130 atoms): 70 to 217 s each on 16 vCPUs (AMD EPYC, Intel Xeon).", "RPBE single point on a slab in our DFT code, with a search for lower electronic states, 2 runs (120 to 130 atoms): 45 to 47 s each on 16 vCPUs (AMD EPYC, Intel Xeon).", "rev-vdW-DF2 force constants of an adsorbate by finite differences in our DFT code, 2 runs (130 atoms): 750 to 2,144 s each on 16 vCPUs (Intel Xeon)."]}